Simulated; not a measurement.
{"formula": "CsRbSnTe3", "space_group": "P-1", "property": "band gap", "method": {"name": "HSE06, without phonons or spin–orbit coupling, but for the values that name the coupling", "program": "dft", "known_error": "In our tests on 150 semiconductors to which it gave 1 to 4 eV, HSE06 missed the measured gap by 0.3 eV on average, and was up to about 1 eV too narrow in ionic ones."}, "notes": ["HSE06's band edges were sought on its k-mesh, at points where the ground state's bands lie at or near their edges, and where its own levels pointed to a narrower gap. So a place that symmetry doesn't fix is usually taken from those bands, and is only rough.", "The change that spin–orbit coupling makes to the gap is from HSE06 made self-consistent with it.", "In our tests on 16 gaps under 4 eV, HSE06 with the coupling was 0.2 eV narrower than measured on average, and it can be 1 eV narrower in an ionic crystal.", "Coordinates of k are in the reciprocal axes of the conventional cell."], "values": {"band_gap_eV": 1.78, "gap_type": "indirect", "valence_top_at": "Γ", "conduction_bottom_at": "near k = (0.19, 0.49, −0.01)", "least_direct_gap_eV": 1.91, "least_direct_gap_at": "zone-boundary point k = (0, 0.5, 0)", "band_gap_with_spin_orbit_eV": 1.61, "least_direct_gap_with_spin_orbit_eV": 1.82}, "structure": {"cell": {"a": 7.667, "b": 8.375, "c": 9.651, "alpha": 74.46, "beta": 73.39, "gamma": 66.71}, "sites": [["Cs", "2i", 0.1367, 0.4753, 0.1803], ["Rb", "2i", 0.3967, 0.8002, 0.3865], ["Sn", "2i", 0.1437, 0.937, 0.809], ["Te", "2i", 0.1334, 0.1886, 0.5658], ["Te", "2i", 0.2335, 0.0418, 0.0308], ["Te", "2i", 0.3529, 0.5998, 0.7756]], "relaxed_in": "r²SCAN+rVV10", "starting_structure": "a calculated one from the Open Quantum Materials Database"}, "ground_state": {"method": "r²SCAN+rVV10", "program": "dft", "energy_above_hull_meV_per_atom": 14, "band_gap_eV": 1.34, "band_gap_with_spin_orbit_eV": 1.19, "magnetic_order": "none"}, "run_times": {"this_property": ["HSE06 single point with band energies (12 atoms, 24 k-points, bands at 7 k-points): 20 s on 32 vCPUs (Intel Xeon).", "HSE06 single point with band energies (12 atoms, 12 k-points, bands at 2 k-points): 18 s on 16 vCPUs (Intel Xeon).", "HSE06+SOC single point with band energies (12 atoms, 12 k-points, bands at 2 k-points): 2.2 min on 32 vCPUs (Intel Xeon).", "Together these used 86 vCPU-minutes."]}}